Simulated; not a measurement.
{"formula": "Sr10(PO4)6S", "space_group": "P-3", "property": "Seebeck coefficient against doping and temperature", "of": {"carriers": "electrons"}, "method": {"name": "Boltzmann equation at a constant relaxation time, on r²SCAN's bands with spin–orbit coupling", "program": "The DFT code and BoltzTraP2 26.3.1", "known_error": "In our only tests with gaps over 1 eV in r²SCAN, on three oxides and TiCoSb, whose gaps reach 2.2 eV, it fell short of all 14 measured coefficients, typically by a third. Our checks add no k-points between the lines that a note describes, so a value can occasionally be off by several times what they show, above all where many bands cross near an edge, as in a supercell."}, "notes": ["Each mass is that of one parabolic band with as many electrons and the same conductivity or Seebeck coefficient.", "The values without an axis are for grains of all orientations side by side.", "While one sign of carrier conducts, the coefficient depends on how the relaxation time changes with energy, and not on its length. The second set of values has scattering in proportion to the density of states, which in doped crystals missed measurements by more, nearly always falling short, and sometimes had the wrong sign.", "The highest power factor is sought among the dopings of 10¹⁷ to 10²¹ per cm³ that give the coefficient the carriers' own sign, and leave the Fermi level within 0.5 eV of the gap.", "Doping only moves the Fermi level in the static crystal's bands, which is crude at 10²¹ per cm³. Phonon drag and polarons are left out, and whether the crystal can be so doped or so heated isn't calculated.", "The remaining notes are on the crystal's structure and ground state.", "The gap in r²SCAN is typically 20 to 30% too narrow, by our tests."], "values": {"net_doping_per_cm3": [1e+18, 1e+19, 1e+20, 1e+21], "seebeck_coefficient_microvolt_per_K": {"300 K": [-479, -284, -118, -27], "600 K": [-580, -383, -197, -51], "900 K": [-633, -435, -242, -68]}, "seebeck_coefficient_with_scattering_by_density_of_states_microvolt_per_K": {"300 K": [-422, -228, -64, -54], "600 K": [-515, -318, -137, -75], "900 K": [-583, -386, -201, -89]}, "seebeck_coefficient_by_axis_microvolt_per_K": {"a": {"300 K": [-467, -272, -99, 41], "600 K": [-541, -344, -150, 42], "900 K": [-576, -378, -180, 31]}, "c": {"300 K": [-490, -295, -133, -36], "600 K": [-605, -408, -223, -63], "900 K": [-659, -461, -267, -79]}}, "conductivity_over_relaxation_time_1e18_per_ohm_m_s": {"300 K": [0.031, 0.31, 2.8, 16], "600 K": [0.026, 0.25, 2.4, 16], "900 K": [0.022, 0.22, 2.1, 15]}, "conductivity_over_relaxation_time_by_axis_1e18_per_ohm_m_s": {"a": {"300 K": [0.022, 0.22, 1.8, 2.7], "600 K": [0.015, 0.15, 1.3, 2.6], "900 K": [0.01, 0.1, 0.88, 2.4]}, "c": {"300 K": [0.049, 0.49, 4.8, 42], "600 K": [0.047, 0.47, 4.6, 42], "900 K": [0.045, 0.45, 4.4, 41]}}, "fermi_level_above_the_conduction_band_bottom_eV": {"300 K": [-0.08, -0.02, 0.07, 0.27], "600 K": [-0.22, -0.1, 0.04, 0.28], "900 K": [-0.39, -0.21, -0.02, 0.28]}, "conductivity_mass_in_electron_masses": {"300 K": [0.91, 0.92, 1.0, 1.8], "600 K": [1.1, 1.1, 1.2, 1.8], "900 K": [1.3, 1.3, 1.4, 1.9]}, "seebeck_mass_in_electron_masses": {"300 K": [0.89, 0.9, 0.95, 0.92], "600 K": [0.98, 0.98, 1.0, 0.86], "900 K": [0.98, 0.98, 0.99, 0.77]}, "highest_power_factor_over_relaxation_time_1e10_W_per_m_K2_s": {"300 K": 3.9, "600 K": 9.8, "900 K": 14}, "doping_at_that_power_factor_per_cm3": {"300 K": 8e+19, "600 K": 2e+20, "900 K": 3e+20}, "seebeck_coefficient_at_that_power_factor_microvolt_per_K": {"300 K": -134, "600 K": -152, "900 K": -170}, "gap_of_these_bands_eV": 3.88}, "structure": {"cell": {"a": 9.825, "c": 7.216}, "sites": [["Sr", "2d", "1/3", "2/3", 0.0192], ["Sr", "2d", "1/3", "2/3", 0.5212], ["Sr", "6g", 0.0133, 0.2584, 0.7583], ["P", "6g", 0.0299, 0.3993, 0.2527], ["O", "6g", 0.0661, 0.312, 0.4056], ["O", "6g", 0.0999, 0.3813, 0.0694], ["O", "6g", 0.1135, 0.5778, 0.2936], ["O", "6g", 0.1495, 0.6697, 0.7613], ["S", "1a", 0, 0, 0]], "relaxed_in": "r²SCAN", "starting_structure": "a measured one from the Crystallography Open Database"}, "ground_state": {"method": "r²SCAN", "program": "dft", "energy_above_hull_meV_per_atom": 0, "magnetic_order": "none"}, "notes_on_the_results": {"notes": ["The bands have a gap of 3.88 eV, against a gap of 3.89 eV without spin–orbit coupling.", "Within 0.3 eV of their bottom, the conduction bands have minima at Γ (one valley).", "The sums count the calculated bands' states within 1.2 eV of the band edges, with BoltzTraP2's limit on the Fermi function's argument (fd._FD_XMAX) set to 60. For the second set, our script finds the mean squared velocity at each energy in bins of 0.005 meV, on up to eight randomly shifted k-meshes.", "BoltzTraP2 interpolated the bands from 338 k-points that symmetry leaves distinct, and misses further points near the edges by about 1 meV. The crystal's lattice planes lie up to 8.5 Å apart, so each k-point near a band edge was put on a line of 16 across the zone, at right angles to those planes. As a check, the sums were repeated with lines of half as many, with other random shifts. That changes the given tables of Seebeck coefficients and conductivities by 1% or less, with a coefficient's size taken as at least 86 μV/K and at most 500."]}, "run_times": {"this_property": ["r²SCAN+SOC single point with band energies, 3 runs (41 atoms, 18 k-points): from 25 s (bands at 4 k-points) to 1.9 min (bands at 63 k-points) on 16 vCPUs (AMD EPYC), summing to 2.9 min.", "r²SCAN+SOC single point with band energies, 2 runs (41 atoms, 18 k-points): 3.2 min (bands at 145 k-points) and 7.8 min (bands at 144 k-points) on 16 vCPUs (Intel Xeon).", "BoltzTraP2, band interpolation and Boltzmann transport, 2 runs (41 atoms, 4 bands): 7 s (338 irreducible k-points) and 8 s (128 irreducible k-points) on 4 vCPUs (AMD EPYC).", "BoltzTraP2, band interpolation and search for valleys (41 atoms, 4 bands, 55 irreducible k-points): 2 s on 4 vCPUs (Intel Xeon).", "Together these used 3.7 vCPU-hours."]}}